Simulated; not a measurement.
{"formula": "Na2CoTeO6", "space_group": "Cc", "property": "orbital make-up of the electronic states", "method": {"name": "r²SCAN+U (U = 2.3 eV on Co), with Löwdin's projections of the states", "program": "our DFT code", "known_error": "In our tests on eleven compounds of Cr to Ni, VASP's U, which acts on other orbitals than our DFT code's, gave the d states 1 to 9 points more of the valence edge, in one made the lowest empty state another band's, and moved the d states' centre up by up to 0.4 eV and the anion's p down by up to 0.6 in the five where those were compared, while another choice of orbitals often changes a share by 10 to 60% of itself."}, "notes": ["Our DFT code projects the states on free atoms' orbitals, made orthogonal by Löwdin's method, and our own script averages over energy, so counts and shares are approximate.", "A shell's centre is the mean energy of the middle 80% of its filled states, over all its element's atoms, and its marks are the means around their 10% and 90% points. Its count includes its share of the bonds, so a formally empty shell has one too.", "What a shell has below the lowest energy that is counted, as in the 2s bands of N, O and F, is left out, so its count can be short.", "Energies are from the valence-band top, and states are counted down to −12 eV, or −17 for Te 5s. A shell may have gaps between its marks, so its centre is a mean and needn't be a level. Weight in a distant band can pull a mark far out, and the centre too.", "The U lowers the filled states of the shell that it acts on and raises the empty ones, so these figures depend on its size.", "The shares of the highest filled and the lowest empty state are means over any states that are degenerate with them. Those within 0.3 eV can differ, since a flatter band nearby can outweigh that state.", "The rest of the states lies in shells that aren't named, such as most elements' outer s, or in no orbital, as between the atoms. Most metals' empty p shells aren't projected on, so their neighbours' counts and shares take in part of that weight.", "These states are calculated without spin–orbit coupling, which would split Te 5p.", "The remaining notes are on the crystal's structure and ground state.", "The crystal's structure is within 0.1 Å of space group P-31c.", "In our tests on oxides, the gap in r²SCAN with a U missed measured ones by 0.5 eV on average, and was about as often too wide as too narrow.", "r²SCAN+U can choose the wrong magnetic order, or give one to a crystal that really has none.", "With a U, an order of the d orbitals can distort a crystal far more than it really does."], "caution": "The crystal's structure or ground state is in some doubt; see the notes after the results.", "values": {"filled_shells": {"Co 3d": {"electrons_per_atom": 6.9, "centre_eV": -3.13, "lower_mark_eV": -5.6, "upper_mark_eV": -0.4}, "Te 5s": {"electrons_per_atom": 0.7, "centre_eV": -9.1, "lower_mark_eV": -9.4, "upper_mark_eV": -7.2}, "Te 5p": {"electrons_per_atom": 1.2, "centre_eV": -5.07, "lower_mark_eV": -5.8, "upper_mark_eV": -2.5}, "O 2p": {"electrons_per_atom": 5.0, "centre_eV": -2.3, "lower_mark_eV": -5.3, "upper_mark_eV": -0.5}}, "shares_within_0.3_eV_of_the_valence_band_top_percent": {"O 2p": 71, "Co 3d": 27, "the rest": 2}, "shares_within_0.3_eV_of_the_conduction_band_bottom_percent": {"Co 3d": 74, "O 2p": 23, "Te 5p": 1, "the rest": 2}, "shares_of_the_highest_filled_state_percent": {"O 2p": 68, "Co 3d": 30, "Te 5p": 1, "the rest": 1}, "shares_of_the_lowest_empty_state_percent": {"Co 3d": 74, "O 2p": 21, "Te 5p": 1, "Te 5s": 1, "the rest": 3}}, "structure": {"cell": {"a": 5.058, "b": 8.804, "c": 10.471, "beta": 90.42}, "sites": [["Na", "4a", 0, 0.1637, 0], ["Na", "4a", 0.0009, 0.1682, 0.4321], ["Co", "4a", 0.4949, 0.3305, 0.2161], ["Te", "4a", 0.4996, 0.0006, 0.716], ["O", "4a", 0.1168, 0.3321, 0.613], ["O", "4a", 0.1857, 0.0301, 0.613], ["O", "4a", 0.2, 0.3551, 0.1134], ["O", "4a", 0.3017, 0.142, 0.819], ["O", "4a", 0.314, 0.474, 0.3191], ["O", "4a", 0.3856, 0.1724, 0.3186]], "relaxed_in": "r²SCAN+U (U = 2.3 eV on Co)", "starting_structure": "a guess, made by putting other elements into another crystal's structure, and relaxing or resizing it with learned potentials"}, "ground_state": {"method": "r²SCAN+U", "program": "our DFT code", "energy_above_hull_meV_per_atom": 0, "magnetic_order": "antiferromagnetic", "kind_of_order_is_decided_in_this_method": false}, "notes_on_the_results": {"notes": ["The remaining notes are on the crystal's structure and ground state.", "The crystal's relaxation began in space group P-31c with 20 atoms in the primitive cell, and didn't keep that symmetry.", "The magnetic order is undecided, since the lowest states are too close to rank with confidence.", "The electrons with a U may settle in several states, and this is the lowest that a search found in this cell."]}, "run_times": {"this_property": ["Our DFT code, r²SCAN+U single point with density of states (40 atoms, 45 k-points, 462-point k-mesh for the density of states, spin-polarised): 20 min on 16 vCPUs (Intel Xeon)."]}}